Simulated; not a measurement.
{"formula": "C15H16N4O", "space_group": "P-1", "property": "relaxed structure and formation energy", "method": {"name": "r²SCAN+rVV10", "program": "dft", "known_error": "On molecular and organic crystals with hydrogen in our tests, none with a Hubbard U, it put 14 formation energies 0.1 eV per atom below their measured enthalpies, and made volumes 5% too small, on average. Its competing phases and elements may have used any of our builds. Put on one zero, their energies agreed within 0.13 meV per atom in nine of ten, but about one magnetic run in fifty ended in another state."}, "notes": ["The hull is built from a list of measured and predicted phases of these elements, in the same method. Most of those were relaxed by a learned potential and then loosely by DFT, which in a few left the potential's cell as it was.", "The formation energy leaves out zero-point energy, which matters with so much hydrogen, and in our tests those of compounds rich in N–H bonds lay 0.06 to 0.19 eV per atom below their measured enthalpies.", "The cohesive energy is relative to free atoms, and not to free molecules.", "An organic compound can lie far above the hull and still keep, since its bonds change only over high barriers.", "The groups are judged by their atoms' distances, and leave out bonds to metals.", "A label such as C1 counts that element's sites, in the structure's order.", "The formation energy is relative to graphite, H₂ molecules, O₂ molecules and N₂ molecules.", "Our list of phases has no other structure of this formula, so none was compared.", "In a crystal of molecules, the gap in r²SCAN+rVV10 was typically 35 to 45% narrower than by G₀W₀ in our tests."], "values": {"formation_energy_eV_per_atom": -0.073, "energy_above_hull_meV_per_atom": 197, "cohesive_energy_eV_per_atom": 4.94, "band_gap_eV": 3.3, "gap_is_direct": true, "least_direct_gap_eV": 3.3, "density_g_per_cm3": 1.39, "volume_Å3_per_atom": 8.92, "magnetic_order": "none", "covalent_groups_of_non_metals_per_formula_unit": {"C15H16N4O": 1}, "dimensions_of_bonding": 0, "is_polar": false, "nearest_neighbours_Å": {"H–N": 1.03, "C–H": 1.08, "C–O": 1.24, "C–N": 1.31, "N–N": 1.34, "C–C": 1.39}, "neighbours": {"C1, C3, C4, C6 and C9": "1 H at 1.08 to 1.09 Å and 2 C at 1.39 to 1.40 Å (C–C–C 120°)", "C2 and C8": "3 C at 1.40 to 1.47 Å", "C5": "1 H at 1.08 Å, 1 N at 1.33 Å and 1 C at 1.41 Å (N–C–C 111°)", "C7 and C11": "1 N at 1.31 to 1.36 Å and 2 C at 1.40 to 1.47 Å", "C10, C12 and C13": "3 H at 1.09 Å and 1 C at 1.52 to 1.53 Å", "C14": "1 N at 1.49 Å and 3 C (1 at 1.52 and 2 at 1.53 Å)", "C15": "1 O at 1.24 Å, 1 N at 1.37 Å and 1 C at 1.44 Å", "H1, H2, H3, H4, H5, H6, H7, H8, H9, H10, H11, H12, H13, H14 and H15": "1 C at 1.08 to 1.09 Å", "H16": "1 N at 1.03 Å, facing 1 O at 1.80 Å (N–H···O 169°)", "O": "1 C at 1.24 Å", "N1 and N2": "1 C at 1.31 to 1.33 Å and 1 N at 1.34 to 1.35 Å (C–N–N 107 to 118°)", "N3": "1 N at 1.35 Å and 2 C at 1.36 and 1.49 Å", "N4": "1 H at 1.03 Å, 1 N at 1.34 Å and 1 C at 1.37 Å (N–N–C 130°)"}, "lowest_mixture_of_other_formulas": [{"formula": "C", "share_of_atoms": 0.403}, {"formula": "NH3", "space_group": "P2_13", "share_of_atoms": 0.333, "formation_energy_eV_per_atom": -0.365, "structure_is_from": "the Materials Project"}, {"formula": "NH3·H2O", "space_group": "Pbca", "share_of_atoms": 0.194, "formation_energy_eV_per_atom": -0.675}, {"formula": "CH4", "space_group": "I-43m", "share_of_atoms": 0.069, "formation_energy_eV_per_atom": -0.258, "structure_is_from": "the Materials Project"}], "energy_above_that_mixture_meV_per_atom": 197}, "structure": {"cell": {"a": 6.221, "b": 8.366, "c": 13.401, "alpha": 102.95, "beta": 94.24, "gamma": 107.06}, "sites": [["C", "2i", 0.0517, 0.1567, 0.4121], ["C", "2i", 0.0801, 0.875, 0.3353], ["C", "2i", 0.1231, 0.1642, 0.7309], ["C", "2i", 0.1509, 0.8825, 0.6538], ["C", "2i", 0.1584, 0.6059, 0.1355], ["C", "2i", 0.1664, 0.0367, 0.407], ["C", "2i", 0.198, 0.746, 0.3343], ["C", "2i", 0.2189, 0.6303, 0.2424], ["C", "2i", 0.238, 0.0434, 0.7249], ["C", "2i", 0.2873, 0.1216, 0.1633], ["C", "2i", 0.3263, 0.506, 0.2488], ["C", "2i", 0.3254, 0.1978, 0.9946], ["C", "2i", 0.3424, 0.6767, 0.8643], ["C", "2i", 0.3986, 0.2632, 0.1113], ["C", "2i", 0.4262, 0.5006, 0.3479], ["H", "2i", 0.0709, 0.6719, 0.0949], ["H", "2i", 0.1173, 0.2807, 0.4691], ["H", "2i", 0.1027, 0.091, 0.1517], ["H", "2i", 0.1409, 0.1547, 0.9741], ["H", "2i", 0.1943, 0.2908, 0.785], ["H", "2i", 0.2423, 0.7896, 0.6485], ["H", "2i", 0.2699, 0.5817, 0.9067], ["H", "2i", 0.2807, 0.7868, 0.8891], ["H", "2i", 0.3231, 0.065, 0.4586], ["H", "2i", 0.2845, 0.6218, 0.7815], ["H", "2i", 0.3483, 0.1596, 0.246], ["H", "2i", 0.3275, 0.0047, 0.1284], ["H", "2i", 0.3977, 0.076, 0.7751], ["H", "2i", 0.3848, 0.0873, 0.9677], ["H", "2i", 0.3999, 0.2961, 0.9548], ["H", "2i", 0.4401, 0.6178, 0.5018], ["O", "2i", 0.4654, 0.5948, 0.6323], ["N", "2i", 0.2179, 0.4763, 0.0817], ["N", "2i", 0.2843, 0.739, 0.4246], ["N", "2i", 0.3195, 0.415, 0.1499], ["N", "2i", 0.3912, 0.6218, 0.4273]], "relaxed_in": "r²SCAN+rVV10", "before_relaxation": {"source": "a measured one from the Crystallography Open Database", "space_group": "P-1", "cell": {"a": 6.294, "b": 8.64, "c": 13.697, "alpha": 104.21, "beta": 95.59, "gamma": 105.18}, "sites": [["C", "2i", 0.0523, 0.1442, 0.4102], ["C", "2i", 0.0802, 0.8701, 0.3353], ["C", "2i", 0.1218, 0.1669, 0.7291], ["C", "2i", 0.1492, 0.8939, 0.6534], ["C", "2i", 0.1587, 0.6016, 0.1387], ["C", "2i", 0.1671, 0.0275, 0.4049], ["C", "2i", 0.1961, 0.7417, 0.3349], ["C", "2i", 0.2182, 0.6269, 0.2441], ["C", "2i", 0.2355, 0.049, 0.7228], ["C", "2i", 0.2824, 0.1301, 0.1606], ["C", "2i", 0.3232, 0.5064, 0.2507], ["C", "2i", 0.3334, 0.2062, 0.9989], ["C", "2i", 0.3499, 0.6813, 0.8554], ["C", "2i", 0.3975, 0.2663, 0.1151], ["C", "2i", 0.4186, 0.4991, 0.3495], ["H", "2i", 0.087, 0.6657, 0.1102], ["H", "2i", 0.1111, 0.2493, 0.4571], ["H", "2i", 0.1234, 0.1038, 0.142], ["H", "2i", 0.1743, 0.1794, 0.98], ["H", "2i", 0.1808, 0.2713, 0.7767], ["H", "2i", 0.2264, 0.815, 0.6494], ["H", "2i", 0.2843, 0.5954, 0.8859], ["H", "2i", 0.2967, 0.776, 0.8792], ["H", "2i", 0.3031, 0.0542, 0.4479], ["H", "2i", 0.3089, 0.6393, 0.7823], ["H", "2i", 0.3236, 0.1682, 0.2337], ["H", "2i", 0.3276, 0.032, 0.1349], ["H", "2i", 0.3713, 0.0748, 0.7658], ["H", "2i", 0.3794, 0.1085, 0.9733], ["H", "2i", 0.4061, 0.2928, 0.9704], ["H", "2i", 0.4354, 0.6173, 0.4874], ["O", "2i", 0.4781, 0.596, 0.6314], ["N", "2i", 0.2177, 0.4753, 0.0853], ["N", "2i", 0.2781, 0.7353, 0.4243], ["N", "2i", 0.3191, 0.4158, 0.1533], ["N", "2i", 0.383, 0.6174, 0.427]]}}, "measured": ["Measured at an unlisted temperature: a = 6.294 Å, b = 8.640 Å, c = 13.697 Å, α = 104.21°, β = 95.59° and γ = 105.18° (Frizzo et al., RSC Adv., 2014; COD 7217884). The relaxed volume is 6.4% smaller. In the measured cell, the relaxed fractional coordinates put every atom but H within 0.15 Å of its measured place, and every H within 0.35 Å. A measured place of H is often rough, above all where it was found with X-rays, which hardly see H and put it too near the atom that it is bonded to."], "notes_on_the_results": {"notes": ["DFT reaches this structure both by itself and after a learned potential has taken the relaxation's first steps. No distortion of lower symmetry was looked for, except any that an order of spins or orbitals brings, so the crystal may be unstable against one.", "Its volume ends 6% smaller than in the measured structure from which it began. The calculation leaves out thermal and zero-point expansion.", "The strongest bonds, judged by their lengths, form separate C₁₅H₁₆ON₄ groups, and the shortest contact between those is H–O at 1.80 Å. Between atoms other than H it is O–N at 2.82 Å.", "No moments survive from a start with parallel spins.", "The band gap is direct, at the zone-boundary point k = (0, 0.5, −0.5). Here k is in the reciprocal axes of the conventional cell."]}, "run_times": {"relaxation_and_ground_state": ["The learned potential PET-MAD, first guess at the structure, which DFT may not use (72 atoms): 66 s on 4 vCPUs (AMD EPYC).", "r²SCAN+rVV10 single point, 2 runs (72 atoms, 18 k-points, spin-polarised): 10 to 21 s each on 16 vCPUs.", "r²SCAN+rVV10 relaxation, 4 runs (72 atoms): from 10 s (18 k-points, 2 steps) to 74 s (80 k-points, 2 steps) on 16 vCPUs, summing to 3.0 min.", "r²SCAN+rVV10 single point with band energies, 3 runs (72 atoms, 18 k-points): from 10 s (bands at 15 k-points) to 30 s (bands at 38 k-points) on 16 vCPUs, summing to 61 s.", "Together these used 77 vCPU-minutes."]}}